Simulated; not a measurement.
{"formula": "Sr4As2O", "space_group": "I4/mmm", "property": "point defect", "of": {"defect": "N on O's site"}, "method": {"name": "r²SCAN+rVV10 supercell at one k-point, searched from several starting structures in PBEsol, corrected for its size, and set against HSE06's band edges", "program": "VASP 6.6.1, with our DFT code for the band edges and the permittivity, and pydefect 0.10.1 for the correction", "known_error": "Twenty-four acceptors' levels were 0.26 eV from measured ones on average, and mostly too deep, and localised holes were up to 0.8 eV too deep; formation energies were 0.5 eV off for Schottky and Frenkel pairs, nearly all in halides, and a like calculation of neutral oxygen vacancies was 0.8 eV off."}, "notes": ["Charges from +1 to −1 were calculated, in a supercell of 56 atoms whose images lie 9.7 Å apart. There, at one mean-value k-point, away from Γ, VASP relaxed ten defect structures with PBEsol, and then, with r²SCAN+rVV10, the best at each charge that the defect held. A relaxation stops, often at its first step in the second functional, once it is predicted to gain under 4 meV more in the first or 8 meV in the second, and that gain is counted. One that runs out of steps may have up to 50 meV left. The size correction (after Kumagai and Oba) uses a static permittivity of 25 to 44 by axis.", "Only the nearest neighbours are listed, so longer bonds may be left out.", "The remaining notes are on the crystal's structure and ground state.", "The gap in r²SCAN+rVV10 is typically 20 to 30% too narrow, by our tests."], "caution": "Some of these results are doubtful; see the notes after them.", "structure": {"cell": {"a": 4.827, "c": 16.284}, "sites": [["Sr", "4c", 0, 0.5, 0], ["Sr", "4e", 0, 0, 0.1731], ["As", "4e", 0, 0, 0.364], ["O", "2a", 0, 0, 0]], "relaxed_in": "r²SCAN+rVV10", "starting_structure": "a calculated one from the Materials Project"}, "values": {"host_band_gap_eV": 1.83, "stable_charges": [0, -1], "further_charges_may_be_stable": true, "transition_levels": [{"charges": "0/-1", "above_valence_band_eV": 0.45, "below_conduction_band_eV": 1.38, "kind": "hole localised at the defect"}], "formation_energy_with_fermi_level_at_valence_band_top_eV": {"0": 0.77, "-1": 1.21}, "formation_energy_with_fermi_level_in_mid_gap_eV": 0.3, "growth_for_these_energies": {"favours_the_defect": "most", "chemical_potentials_from_elements_at_0_K_eV": {"N": -1.03, "O": -5.54}, "in_equilibrium_with": ["N₂ gas at 1000 K and 1 bar", "solid Sr₃As₂ (structure by analogy)", "solid Sr₃AsN (structure by analogy)"]}, "unpaired_electrons": {"0": 1, "-1": 0}, "capture_of_a_carrier": {"charge_before": 0, "captures": "electron", "zero_phonon_line_eV": 1.38, "relaxation_energy_eV": 0.32, "mean_phonon_energy_meV": 24, "huang_rhys_factor": 13.4, "classical_barrier_to_nonradiative_capture_eV": 0.89, "emission_peak_if_radiative_eV": 1.07, "emission_width_at_300_K_eV": 0.31}}, "ground_state": {"method": "r²SCAN+rVV10", "program": "our DFT code", "energy_above_hull_meV_per_atom": 0, "magnetic_order": "none"}, "notes_on_the_results": {"notes": ["Aligned by the mean electrostatic potential, HSE06's valence-band top lies 0.24 eV below r²SCAN+rVV10's, and its conduction-band bottom 0.10 eV above r²SCAN+rVV10's, whose gap is 1.49 eV with the supercell's settings. Unless it is said below, a deep level stays put while those edges move, so its depth changes by that edge's shift.", "At the level (0/−1) the hole is localised on a single N (one with 6 Sr neighbours). Its energy is taken from the orbital that it empties, in the distorted cell with that orbital filled, since r²SCAN would spread it out, and moves with the valence-band top from r²SCAN to HSE06. It isn't known whether the defect can turn positive, since no starting structure put a second hole into the first one's distortion.", "At a charge of −1, it has 6 Sr at 2.41 to 2.71 Å, where O had 6 Sr at 2.41 to 2.82 Å. At a charge of 0 the defect has the localised hole. 61% of its orbital is on one N, with 13% in all on two Sr nearby. The N's 6 bonds to Sr, of 2.41 to 2.71 Å, lengthen by between 0.02 and 0.11 Å.", "At a charge of 0 the defect can capture an electron from the conduction-band bottom, which frees 1.38 eV. The atoms then move, by 2.1 amu^½ Å in mass-weighted distance, and give 0.32 eV to phonons, so the emission peaks at 1.07 eV. Of that relaxation, 0.13 eV is the correction for the cell's size, mostly for the ions' polarisation beyond it. The motion and its forces are only those within the cell. By the forces that set off that motion, the phonons' mean energy is 24 meV, and so the Huang–Rhys factor is 13. That makes the band 0.20 eV wide at half its height in the cold, and 0.31 eV at 300 K. The two states' parabolas cross 0.89 eV up, which is the classical barrier to capture without light. Any error in HSE06's gap passes into these energies. Stiff modes rule the phonons' mean energy, so the Huang–Rhys factor is a lower bound. In our tests in GaN, this method's emission peaks were 0.15 to 0.9 eV too low.", "N₂ and O₂ are taken as no richer than at 1000 K and 1 bar, and all else is at 0 K. With the Fermi level less than 0.62 eV below the conduction-band bottom its energy is below zero, so it would form until it had pushed the Fermi level back."]}, "run_times": {"this_property": ["Our DFT code, r²SCAN single point, 2 runs (7 atoms): 6 s (75 k-points) and 7 s (243 k-points) on 4 vCPUs (AMD EPYC).", "Our DFT code, r²SCAN single point with band energies, 2 runs (7 atoms, 75 k-points): 6 s (bands at 6 k-points) and 13 s (bands at 39 k-points) on 4 vCPUs (AMD EPYC).", "Our DFT code, HSE06 single point with band energies (7 atoms, 75 k-points, bands at 1 k-point): 24 s on 16 vCPUs (AMD EPYC).", "Our DFT code, r²SCAN single point with band energies (7 atoms, 147 k-points, bands at 4 k-points): 8 s on 4 vCPUs (AMD EPYC).", "Our DFT code, r²SCAN DFPT Γ-point phonons, permittivity and Born charges with their ground state (7 atoms, 72 k-points, further k-points of its own for the field's response): 18 s on 16 vCPUs (AMD EPYC).", "Our DFT code, r²SCAN DFPT Γ-point phonons with their ground state (7 atoms, 392 k-points): 32 s on 16 vCPUs (AMD EPYC).", "pydefect, finite-size charge corrections, 15 runs: 2 to 5 s each on 4 vCPUs (AMD EPYC), summing to 42 s.", "Its runs, timed or not, include those on the perfect crystal, and any on an element, but not those behind its hull of competing phases."]}}